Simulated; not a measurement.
{"formula": "Cd4Te3Se", "space_group": "R3m", "property": "self-trapping of a carrier as a small polaron", "of": {"carrier": "hole"}, "method": {"name": "r²SCAN+rVV10 supercell at one k-point, searched from several distortions in PBEsol, with the carrier's self-interaction avoided by taking its energy from an orbital of the distorted, neutral cell and its forces from a run with a twentieth of it", "program": "VASP 6.6.1, with our DFT code for the permittivities", "known_error": "In 34 cases in oxides and halides, of which only three were free holes, it agreed with measurement on whether a carrier traps itself."}, "notes": ["Only a few of the crystal's bonds and sites were distorted, so a trap elsewhere isn't ruled out.", "The values leave out spin–orbit coupling.", "The remaining notes are on the crystal's structure and ground state.", "Without spin–orbit coupling, a narrow gap in r²SCAN+rVV10 of a compound of Sb, Te, Hg or Tl can be too wide as well as too narrow.", "With spin–orbit coupling a gap in r²SCAN+rVV10 is usually too narrow, so it needn't be nearer the real one than the gap without."], "caution": "Some of these results are doubtful; see the notes after them.", "structure": {"cell": {"a": 4.536, "c": 44.43}, "sites": [["Cd", "3a", 0, 0, 0], ["Cd", "3a", 0, 0, 0.2473], ["Cd", "3a", 0, 0, 0.4948], ["Cd", "3a", 0, 0, 0.7424], ["Te", "3a", 0, 0, 0.184], ["Te", "3a", 0, 0, 0.4315], ["Te", "3a", 0, 0, 0.9364], ["Se", "3a", 0, 0, 0.6829]], "relaxed_in": "r²SCAN+rVV10", "starting_structure": "a calculated one from the Alexandria database"}, "values": {"trapping_energy_eV": 0.0}, "ground_state": {"method": "r²SCAN+rVV10", "program": "our DFT code", "energy_above_hull_meV_per_atom": 14, "magnetic_order": "none"}, "notes_on_the_results": {"notes": ["The supercell has 56 atoms, and its images lie 12.0 Å apart. In that cell, at one mean-value k-point, away from Γ, VASP relaxed six starting distortions with PBEsol, in which none bound the hole, and then the likeliest of them with r²SCAN+rVV10. In r²SCAN+rVV10, at that k-point, the undistorted cell's highest filled orbital is 80% on Te and 18% on Cd, counting only what lies within spheres about the atoms.", "No self-trapped hole was found. From the likeliest starting structure it spread too far to count as localised in both functionals, even when the forces that it exerts on the atoms were artificially increased. So the trapping energy is given as 0. A large polaron, wider than the cell, isn't ruled out.", "A starting distortion around a single atom was calculated for Te and Se, and for no other element. The valence-band top is mixed with Cd's 4d levels, which r²SCAN+rVV10 puts too high. That favours a free hole, so a hole that would trap itself may have been missed.", "The remaining notes are on the crystal's structure and ground state.", "Another structure of this formula, one from the Materials Project in space group Pmm2, lies 6 meV per atom below the crystal."]}, "run_times": {"this_property": ["Our DFT code, r²SCAN single point, 2 runs (8 atoms): 11 s (49 k-points) and 16 s (128 k-points) on 4 vCPUs (AMD EPYC).", "Our DFT code, r²SCAN single point with band energies, 2 runs (8 atoms, 100 k-points): 12 s (bands at 3 k-points) and 24 s (bands at 59 k-points) on 4 vCPUs (AMD EPYC).", "Our DFT code, r²SCAN DFPT Γ-point phonons, permittivity and Born charges with their ground state (8 atoms, 100 k-points, 675-point k-mesh for the density and further k-points of its own for the field's response): 1.9 min on 16 vCPUs (AMD EPYC).", "pydefect, finite-size charge corrections, 2 runs: 2 to 3 s each on 4 vCPUs."]}}